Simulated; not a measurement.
{"formula": "SrCrP2O7", "space_group": "P2_1/c", "property": "surface energy and band edges", "of": {"face": "(0 0 1)", "termination": "O, with Sr at 0.15 Å beneath it as cut"}, "method": {"name": "r²SCAN+U (U = 1 eV on Cr) on a slab, with HSE06 for the band edges that are marked so", "program": "dft", "known_error": "Magnets with a gap are untested, and on ten faces of other crystals ionisation energies were on average 0.8 eV too low in r²SCAN and 0.4 eV off in HSE06, and up to 1.7 and 1.1 too low. No slab in those tests had a U."}, "notes": ["The slab was started in the crystal's magnetic order, and no other was tried at the face.", "The band edges are the crystal's own, and leave out the face's states in the gap.", "The moments are sizes, for each element's outermost atoms, however deep those lie. Each is within a sphere whose radius is about 0.4 of its atom's shortest bond, so a change in that bond at the face changes the value by that alone.", "The cut breaks 17.7 Sr–O (2.54 to 2.85 Å) and 4.4 Cr–O (2.10 Å) bonds per nm², for the two new faces together.", "The slab is bare and stoichiometric. A learned potential (PET-OMat) chose its cut and starting positions, from which r²SCAN+U relaxed it, with its middle held. A reconstruction may have been missed.", "The remaining notes are on the crystal's structure and ground state.", "In our tests on oxides, the gap in r²SCAN with a U missed measured ones by 0.5 eV on average, and was about as often too wide as too narrow.", "r²SCAN+U can choose the wrong magnetic order, or give one to a crystal that really has none."], "caution": "Some of these results are doubtful; see the notes after them.", "structure": {"cell": {"a": 5.441, "b": 8.302, "c": 13.639, "beta": 113.18}, "sites": [["Sr", "4e", 0.0081, 0.1574, 0.2215], ["Cr", "4e", 0.3206, 0.6448, 0.6108], ["P", "4e", 0.3285, 0.1973, 0.0141], ["P", "4e", 0.4072, 0.0389, 0.6612], ["O", "4e", 0.1244, 0.1815, 0.9013], ["O", "4e", 0.1842, 0.0616, 0.6995], ["O", "4e", 0.2577, 0.099, 0.0948], ["O", "4e", 0.3149, 0.1165, 0.5448], ["O", "4e", 0.3337, 0.6237, 0.7663], ["O", "4e", 0.3822, 0.6645, 0.472], ["O", "4e", 0.4748, 0.6351, 0.1498]], "relaxed_in": "r²SCAN+U (U = 1 eV on Cr)", "starting_structure": "a measured one from the Crystallography Open Database", "slab": {"atoms": 176, "thickness_A": 25.1, "surface_cell": {"a": 8.3, "b": 10.88, "gamma": 90.0}}}, "values": {"surface_energy_J_per_m2": 0.91, "ionisation_energy_eV": 4.58, "electron_affinity_eV": 1.88, "ionisation_energy_hse06_eV": 5.45, "electron_affinity_hse06_eV": 0.89, "gap_at_face_eV": 2.43, "empty_surface_states_below_conduction_bottom_eV": 0.27, "tensile_surface_stress_averaged_over_directions_N_per_m": -0.2, "outer_atoms_move_out_from_slab_middle_A": {"O": -0.47}, "moment_within_spheres_of_topmost_atoms_μB": {"Cr": 2.99}, "their_moment_within_spheres_in_the_crystal_μB": {"Cr": 3.08}}, "ground_state": {"method": "r²SCAN+U", "program": "dft", "energy_above_hull_meV_per_atom": 0, "magnetic_order": "antiferromagnetic"}, "notes_on_the_results": {"notes": ["Relaxing moves O atoms by up to 1.2 Å, so the values are of a face that has rearranged, and may no longer end as it was cut.", "In HSE06 the crystal and the slab may have their open shells in different states, so its band edges are less sure.", "In the slab's middle, the orbitals that have a U started from the crystal's own filling. Near its faces they went on from a thinner slab's, which had started from that too. The free atoms were slightly shaken. Some or all of the outer Cr ions ended in another filling than the crystal's. The outer ions' other fillings weren't searched, and one may lie lower."]}, "run_times": {"this_property": ["The learned potential PET-OMat, first guess at the structure, which DFT may not use (88 atoms): 20 s on 4 vCPUs (AMD EPYC).", "The learned potential PET-OMat, screening and relaxations of candidate slabs, 5 runs: from 9 s (at most 96 atoms) to 15 min (at most 200 atoms, 7 faces) on 16 vCPUs (AMD EPYC), summing to 38 min.", "r²SCAN+U relaxation in a fixed cell, 8 runs (spin-polarised): from 2.0 min (88 atoms, 12 k-points, 6 steps) to 19 min (264 atoms, 4 k-points, cell with vacuum, 13 steps) on 16 vCPUs (AMD EPYC), summing to 50 min.", "r²SCAN+U relaxation in a fixed cell (264 atoms, 4 k-points, spin-polarised, cell with vacuum, 7 steps): 8.2 min on 32 vCPUs (AMD EPYC).", "r²SCAN+U single point, 12 runs (spin-polarised): from 29 s (88 atoms, 12 k-points) to 12 min (264 atoms, 4 k-points, cell with vacuum) on 16 vCPUs (AMD EPYC), summing to 42 min.", "r²SCAN+U single point with band energies, 4 runs (spin-polarised): from 20 s (88 atoms, 9 k-points, bands at 1 k-point) to 28 min (264 atoms, 6 k-points, bands at 17 k-points, cell with vacuum) on 16 vCPUs (AMD EPYC), summing to 64 min.", "HSE06 single point with band energies (88 atoms, 6 k-points, bands at 1 k-point, spin-polarised): 1.8 min on 32 vCPUs (AMD EPYC).", "HSE06 single point, 3 runs (spin-polarised, cell with vacuum): from 77 min (88 atoms, 4 k-points) to 4.0 h (176 atoms, 2 k-points) on 32 vCPUs, summing to 7.1 h.", "Together these used 283 vCPU-hours.", "These runs were for 3 cuts of its faces together."]}}